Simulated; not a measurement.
{"formula": "C2H7GdO8S", "space_group": "P-1", "property": "orbital make-up of the electronic states", "method": {"name": "r²SCAN+rVV10, with Löwdin's projections of the states", "program": "our DFT code", "known_error": "In our tests on 61 crystals, our DFT code and VASP agreed within 0.05 eV on a centre and 1 point on a share nine times in ten, but another choice of orbitals often changes a share by 10 to 60% of itself, and typically moves a centre by 0.1 eV, or by 0.3 for an early metal's d and 0.7 for a metal's p."}, "notes": ["Our DFT code projects the states on free atoms' orbitals, made orthogonal by Löwdin's method, and our own script averages over energy, so counts and shares are approximate.", "A shell's centre is the mean energy of the middle 80% of its filled states, over all its element's atoms, and its marks are the means around their 10% and 90% points. Its count includes its share of the bonds, so a formally empty shell has one too.", "What a shell has below the lowest energy that is counted, as in the 2s bands of N, O and F, is left out, so its count can be short.", "r²SCAN puts Gd's filled 4f states about 3 eV too high, and its empty ones too low.", "Energies are from the valence-band top, and states are counted down to −12 eV. A shell may have gaps between its marks, so its centre is a mean and needn't be a level. Weight in a distant band can pull a mark far out, and the centre too.", "The shares of the highest filled and the lowest empty state are means over any states that are degenerate with them. Those within 0.3 eV can differ, since a flatter band nearby can outweigh that state.", "The rest of the states lies in shells that aren't named, such as most elements' outer s, or in no orbital, as between the atoms. Most metals' empty p shells aren't projected on, so their neighbours' counts and shares take in part of that weight.", "The d shell of Gd is wide enough to take in part of the neighbours' states, so its weight in the filled states can be too high.", "These states are calculated without spin–orbit coupling, which would split Gd 4f.", "The remaining notes are on the crystal's structure and ground state.", "The gap in r²SCAN+rVV10 is typically 20 to 30% too narrow, by our tests.", "r²SCAN+rVV10 can choose the wrong magnetic order, or give one to a crystal that really has none."], "caution": "The crystal's structure or ground state is in some doubt; see the notes after the results.", "structure": {"cell": {"a": 6.693, "b": 6.812, "c": 8.557, "alpha": 111.68, "beta": 89.84, "gamma": 107.18}, "sites": [["Gd", "2i", 0.1185, 0.3524, 0.1323], ["H", "2i", 0.0724, 0.9794, 0.7109], ["H", "2i", 0.1155, 0.2038, 0.4268], ["H", "2i", 0.1759, 0.6812, 0.5069], ["H", "2i", 0.4036, 0.6842, 0.4486], ["H", "2i", 0.485, 0.1864, 0.2804], ["H", "2i", 0.4139, 1.0285, 0.8381], ["H", "2i", 0.4531, 0.9486, 0.3354], ["C", "2i", 0.2614, 0.8852, 0.1147], ["C", "2i", 0.4574, 0.0085, 0.2336], ["O", "2i", 0.0032, 0.1811, 0.3411], ["O", "2i", 0.1624, 0.5278, 0.7368], ["O", "2i", 0.1722, 0.6804, 0.0809], ["O", "2i", 0.1811, 0.9801, 0.0401], ["O", "2i", 0.21, 0.2594, 0.8457], ["O", "2i", 0.2524, 0.6254, 0.4119], ["O", "2i", 0.3166, 0.2498, 0.5743], ["O", "2i", 0.4885, 0.4487, 0.1681], ["S", "2i", 0.3005, 0.3986, 0.7473]], "relaxed_in": "r²SCAN+rVV10", "starting_structure": "a measured one from the Crystallography Open Database"}, "values": {"filled_shells": {"Gd 5d": {"electrons_per_atom": 1.1, "centre_eV": -3.78, "lower_mark_eV": -7.4, "upper_mark_eV": -0.8}, "Gd 4f": {"electrons_per_atom": 7.0, "centre_eV": -2.31, "lower_mark_eV": -2.6, "upper_mark_eV": -2.0}, "H 1s": {"electrons_per_atom": 0.5, "centre_eV": -5.12, "lower_mark_eV": -7.5, "upper_mark_eV": -2.3}, "C 2p": {"electrons_per_atom": 2.4, "centre_eV": -4.16, "lower_mark_eV": -6.0, "upper_mark_eV": -1.4}, "O 2p": {"electrons_per_atom": 4.8, "centre_eV": -2.88, "lower_mark_eV": -6.9, "upper_mark_eV": -0.3}, "S 3p": {"electrons_per_atom": 1.2, "centre_eV": -5.83, "lower_mark_eV": -6.6, "upper_mark_eV": -3.5}}, "shares_within_0.3_eV_of_the_valence_band_top_percent": {"O 2p": 96, "C 2p": 1, "Gd 5d": 1, "Gd 4f": 1, "the rest": 1}, "shares_within_0.3_eV_of_the_conduction_band_bottom_percent": {"Gd 4f": 97, "O 2p": 1, "C 2p": 1, "Gd 5d": 1, "the rest": 1}, "shares_of_the_highest_filled_state_percent": {"O 2p": 94, "C 2p": 2, "Gd 4f": 1, "Gd 5d": 1, "H 1s": 1, "the rest": 1}, "shares_of_the_lowest_empty_state_percent": {"Gd 4f": 87, "C 2p": 7, "O 2p": 2, "H 1s": 1, "Gd 5d": 1, "the rest": 1}, "other_spins_edge_below_the_valence_band_top_eV": 0.03, "other_spins_edge_above_the_conduction_band_bottom_eV": 0.68, "top_and_bottom_have_opposite_spins": true}, "ground_state": {"method": "r²SCAN+rVV10", "program": "our DFT code", "energy_above_hull_meV_per_atom": 31, "magnetic_order": "ferromagnetic", "kind_of_order_is_decided_in_this_method": false}, "notes_on_the_results": {"notes": ["The remaining notes are on the crystal's structure and ground state.", "The magnetic order is undecided, since the lowest states are too close to rank with confidence."]}, "run_times": {"this_property": ["Our DFT code, r²SCAN+rVV10 single point with density of states (38 atoms, 4×4×4 k-mesh, 567-point k-mesh for the density of states, spin-polarised): 2.6 min on 16 vCPUs (AMD EPYC)."]}}